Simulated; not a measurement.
{"formula": "MgF2", "space_group": "P4_2/mnm", "property": "point defect", "of": {"defect": "S on F's site"}, "method": {"name": "r²SCAN supercell at one k-point, searched from several starting structures in PBEsol, relaxed in VASP, given its energies by single points in our DFT code, corrected for its size, and set against HSE06's band edges", "program": "VASP 6.6.1 for the supercells' structures, with our DFT code for their energies, our DFT code for the band edges and the permittivity, and pydefect 0.10.1 for the correction", "known_error": "Twenty-four acceptors' levels were 0.26 eV from measured ones on average, and mostly too deep; formation energies were 0.5 eV off for Schottky and Frenkel pairs, nearly all in halides, and a like calculation of neutral oxygen vacancies was 0.8 eV off. All those tests but the oxygen vacancies' had VASP's energies for the supercells, and not our DFT code's. The cells weren't relaxed again in our DFT code, which would usually change the energies only slightly. A capture's relaxation and emission peak are more sensitive to that."}, "notes": ["Charges from +3 to −1 were calculated, in a supercell of 78 atoms whose images lie 9.7 Å apart. There, at one mean-value k-point, away from Γ, VASP relaxed 19 defect structures with PBEsol, and then, with r²SCAN, the best at each charge that the defect held. A relaxation stops, often at its first step in the second functional, once it is predicted to gain under 4 meV more in the first or 8 meV in the second, and that gain is counted. One that runs out of steps may have up to 50 meV left. The size correction (after Kumagai and Oba) uses a static permittivity of 4.6 to 5.4 by axis.", "The remaining notes are on the crystal's structure and ground state.", "The gap of a halide in r²SCAN is typically 25 to 35% too narrow, by our tests."], "structure": {"cell": {"a": 4.622, "c": 3.046}, "sites": [["Mg", "2a", 0, 0, 0], ["F", "4f", 0.303, 0.303, 0]], "relaxed_in": "r²SCAN", "starting_structure": "a calculated one from the Materials Project"}, "values": {"host_band_gap_eV": 9.47, "stable_charges": [3, 1, 0, -1], "further_charges_may_be_stable": true, "transition_levels": [{"charges": "+3/+1", "above_valence_band_eV": 2.54, "below_conduction_band_eV": 6.93}, {"charges": "+1/0", "above_valence_band_eV": 3.13, "below_conduction_band_eV": 6.35}, {"charges": "0/-1", "above_valence_band_eV": 5.59, "below_conduction_band_eV": 3.88}], "formation_energy_with_fermi_level_at_valence_band_top_eV": {"+3": null, "+2": null, "+1": null, "0": 3.22, "-1": 8.81}, "formation_energy_with_fermi_level_in_mid_gap_eV": 3.22, "growth_for_these_energies": {"favours_the_defect": "most", "chemical_potentials_from_elements_at_0_K_eV": {"S": 0.0, "F": -4.08}, "in_equilibrium_with": ["elemental S", "solid MgS from the Materials Project"]}, "unpaired_electrons": {"+3": null, "+1": null, "0": 1, "-1": 0}, "capture_of_a_carrier": {"charge_before": -1, "captures": "hole", "zero_phonon_line_eV": 5.6, "relaxation_energy_eV": 2.07, "mean_phonon_energy_meV": 45, "huang_rhys_factor": 46.4, "classical_barrier_to_nonradiative_capture_eV": 1.5, "emission_peak_if_radiative_eV": 3.53, "emission_width_at_300_K_eV": 0.86}}, "ground_state": {"method": "r²SCAN", "program": "our DFT code", "energy_above_hull_meV_per_atom": 0, "magnetic_order": "none"}, "notes_on_the_results": {"notes": ["Aligned by the mean electrostatic potential, HSE06's valence-band top lies 1.12 eV below r²SCAN's, and its conduction-band bottom 0.31 eV above r²SCAN's, whose gap is 8.04 eV with the supercell's settings. Unless it is said below, a deep level stays put while those edges move, so its depth changes by that edge's shift.", "The formation energies and levels are from single points in our DFT code with r²SCAN, at the same k-point, on the structures that VASP relaxed: the perfect cell's and the defect's at charges of +3, +2, +1, 0 and −1. The elements' energies are our DFT code's too, as the chemical potentials are. The structures, the spins, the orbitals that decide which states count and the relaxation that follows a capture are VASP's. So are r²SCAN's own gap and band edges above, and the energy by which the perfect crystal traps a carrier, which therefore compares only roughly with the energies here.", "The level (+3/+1) takes more than one electron at once, but a charge between may be stable, so a negative U isn't shown.", "At a charge of −1, it has 4 Mg at 2.27 to 2.67 Å, where F had 3 Mg at 1.99 Å, and lies 0.7 Å off the site. At a charge of 0, with one unpaired electron and 85% of the atoms' spin on one S, it has 3 Mg at 2.27 to 2.33 Å, where F had 3 Mg at 1.99 Å. At a charge of +1, with two unpaired electrons and 79% of the atoms' spin on one S, it has 3 Mg at 2.31 to 2.48 Å and 4 F at 2.77 to 2.79 Å, where F had 3 Mg at 1.99 Å and 4 F at 2.81 Å. At a charge of +3, it has 3 F at 1.66 to 1.96 Å, where F had 3 Mg at 1.99 Å (of which 3 Mg are now 2.79 to 3.49 Å away), and lies 1.5 Å off the site, and one Mg atom has moved 2.4 Å away from the defect's site.", "At a charge of −1 the defect can capture a hole from the valence-band top, which frees 5.60 eV. The atoms then move, by 5.5 amu^½ Å in mass-weighted distance, and give 2.07 eV to phonons, so the emission peaks at 3.53 eV. Of that relaxation, 0.66 eV is the correction for the cell's size, mostly for the ions' polarisation beyond it. The motion and its forces are only those within the cell. By the forces that set off that motion, the phonons' mean energy is 45 meV, and so the Huang–Rhys factor is 46. That makes the band 0.72 eV wide at half its height in the cold, and 0.86 eV at 300 K. The two states' parabolas cross 1.5 eV up, which is the classical barrier to capture without light. Any error in HSE06's gap passes into these energies. Stiff modes rule the phonons' mean energy, so the Huang–Rhys factor is a lower bound. The hole is taken from its band's edge, though by this method it first traps itself in this crystal, by 1.42 eV, which would lower the zero-phonon line by as much. In our tests in GaN, this method's emission peaks were 0.15 to 0.9 eV too low.", "F₂ is taken as no richer than at 1000 K and 1 bar, and all else is at 0 K. With the Fermi level near enough to the valence-band top, or less than 0.66 eV below the conduction-band bottom, its energy is below zero, so it would form until it had pushed the Fermi level back.", "The size correction reaches 3.5 eV, so the energy at a charge of +3 and +2 is less sure. No charge more positive than +3 was calculated, though it may reach one, so a level may be missing, and the formation energy too high. Each charge's spin was chosen at a k-point that splits degenerate levels, and in PBEsol unless another came close there, so a higher one may be the true one. Only the nearest neighbours are listed, so longer bonds may be left out. HSE06 often makes so wide a gap too narrow, by a few tenths of an eV or, in the widest, by over 2 eV, so levels may lie further from one edge or both than is given, and one just inside the true gap may be missed. The edges' error also passes into the formation energies of charged states, and of those with a shallow or localised carrier.", "At one or more charges, the potentials at the distant atoms, on which the correction for the supercell's size is aligned, disagree among themselves. So that correction is unusually uncertain there, and the values that it's likeliest to spoil aren't given.", "With two or more holes, this defect may have a lower structure than the search found, since the atoms around it can then bond or move in more ways than were tried. So the values that this is likeliest to change aren't given, and the others are for the structures that were found.", "The remaining notes are on the crystal's structure and ground state.", "The crystal's relaxation began in space group Pnnm with 6 atoms in the primitive cell, and ended within 0.03 Å of the higher symmetry of space group P4_2/mnm."]}, "run_times": {"this_property": ["Our DFT code, r²SCAN single point, 7 runs: from 4 s (6 atoms, 128 k-points) to 72 s (78 atoms, 1 k-point, spin-polarised) on 4 vCPUs, summing to 5.0 min.", "Our DFT code, HSE06 single point with band energies (6 atoms, 108 k-points, bands at 2 k-points): 10 s on 16 vCPUs (AMD EPYC).", "Our DFT code, r²SCAN single point with band energies (6 atoms, 490 k-points, bands at 4 k-points): 8 s on 4 vCPUs (AMD EPYC).", "Our DFT code, r²SCAN DFPT Γ-point phonons, permittivity and Born charges with their ground state (6 atoms, 128 k-points, further k-points of its own for the field's response): 13 s on 4 vCPUs (AMD EPYC).", "pydefect, finite-size charge corrections, 21 runs: 2 to 3 s each on 4 vCPUs, summing to 51 s.", "Its runs, timed or not, include those on the perfect crystal, and any on an element, but not those behind its hull of competing phases."]}}